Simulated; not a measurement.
{"material": "amorphous SiO₂/largely crystalline HfO₂ with an oxide layer of 75% W and 25% Lu", "family": "dipole layers between amorphous silica and largely crystalline hafnia", "design": {"dopant": "Lu", "codopant": "W", "share": 75}, "added_cations_1e14_per_cm2": {"Lu": 1.81, "W": 5.44}, "method": "Learned potentials made this structure. NEP89 quenched the two films, and PET-MAD relaxed them, and then, with every mass set to 25 u, melted the middle of the stack at 5000 K, held it at 3200 K for 4.5 ps, cooled it to 1400 K in 9 ps and then to 100 K, and relaxed it. r²SCAN at 500 eV (PAW, Γ point, dipole correction) then relaxed it for up to 12 steps, towards 0.12 eV/Å. Atoms tagged 0 stayed where the potentials put them, and those tagged 2 moved as one body. The undoped stacks' and crystalline oxides' values were calculated beforehand in the DFT code, with the same PAW files. A threshold shift is the vacuum step of a blank, which is the same stack with a layer of HfO₂, less this stack's.", "check_against_measurements": "This method missed its check: for six elements, differences between mean shifts were 0.32 V off, where 0.25 was allowed and predicting no change gives 0.44. That supports a large change's direction, and not its size. The other quantities are unchecked. No measured shift was compared for Lu. No measured shift was compared for W.", "limits": "There is no silicon channel, gate metal or fixed charge, and the layer was put at the interface by hand. The potentials have no explicit long-range electrostatics. PET-MAD's energies favour large dipoles more than r²SCAN's do, so it probably exaggerates differences between layers. The slab's free faces can set its gap. The melt's height is fixed by an assumed volume for each oxide, which the added thickness mostly repeats.", "note": "This is one small glass. Its step scatters from glass to glass by 0.6 to 1.2 V, depending on the layer, so only the mean of many is a prediction. A state's shares are as the DFT code divides it among the atoms, and another division would give other shares.", "zero_of_the_shifts": "The blank only adds HfO₂ to HfO₂, which should shift nothing, yet its vacuum step lies 0.26 ± 0.05 V from that of the stack with no layer, for an unknown cause. So the zero of these shifts is unsure by about that much, and those from the blank were mostly more negative than the measured ones. This layer's mean shift is negative from the blank and positive from the stack with no layer, so the calculation doesn't show which way it moves a threshold.", "threshold_shift_of_all_cells_V": {"mean": -0.038, "standard_error": 0.074, "cells": 126, "mean_from_the_stack_with_no_layer": 0.243}, "r2SCAN": {"vacuum_step_hafnia_less_silica_eV": -1.388, "slab_gap_eV": 2.466, "highest_filled_state_shares": {"Si": 0.01, "O": 0.89, "Hf": 0.02, "W": 0.01, "Lu": 0.07}, "lowest_empty_state_shares": {"Si": 0.0, "O": 0.38, "Hf": 0.06, "W": 0.56, "Lu": 0.0}, "threshold_shift_V": -0.391, "largest_force_left_eV_per_angstrom": 0.099, "dopants": {"Lu": {"effective_coordination_number": 5.32, "oxygen_bond_angstrom": 2.189, "share_of_its_oxygens_on_Si": 0.18, "share_of_its_oxygens_on_Hf": 0.45}, "W": {"effective_coordination_number": 4.67, "oxygen_bond_angstrom": 1.842, "share_of_its_oxygens_on_Si": 0.1, "share_of_its_oxygens_on_Hf": 0.66}}, "Si_O_Si_bridges": 44, "oxygens_on_one_Si": 8, "O_O_bonds": 0}, "structure_from_the_learned_potentials": {"cell_angstrom": [10.5, 10.5, 30.0], "elements": "Si O O Si O O O O O O O O O O Si O O O O Si O Si O Si O O O Si O O Si O Si Si O O O O O Si O O Si Si Si Si Si O O O O O O Si Si O O O Si Si Si Si O O O O O O Si Si O O O O O Hf O O Hf Hf O O O Hf Hf O Hf O Hf O O Hf O O O O O O O O O O Hf Hf O Hf O Hf Hf Hf O O Hf O O O O O O O O Hf O O O O O O Hf O O Hf O Hf Hf O Hf O Hf Hf Hf O O O O W W O W O O W O O Lu O O W O O O Lu O W O O O O O O O O O", "tags": "01100000110010110111111101010010011001101110101111100110110000110000011012222112121222122211122222122121112111112111221112112121122211112221212211111111111111111111111111111", "positions_angstrom": [[5.218, 5.362, 7.853], [3.543, 7.304, 10.596], [8.69, 3.554, 9.121], [4.324, 3.213, 5.964], [1.137, 1.319, 5.78], [6.629, 0.207, 5.982], [0.399, 10.289, 7.934], [4.559, 6.758, 7.294], [3.164, 3.81, 10.0], [2.22, 3.352, 12.391], [2.836, 3.386, 5.322], [2.194, 7.564, 6.51], [1.17, 8.535, 9.72], [7.838, 1.337, 8.1], [1.765, 3.472, 9.199], [8.966, 5.964, 9.987], [4.456, 1.588, 6.093], [9.192, 9.115, 9.847], [9.122, 4.54, 19.411], [9.033, 1.36, 12.123], [5.331, 5.678, 9.412], [4.57, 9.648, 9.268], [3.534, 9.98, 10.501], [6.128, 1.79, 11.731], [0.028, 6.51, 5.361], [9.425, 10.327, 12.393], [10.154, 7.907, 7.515], [2.531, 8.636, 10.638], [5.563, 3.87, 5.088], [4.366, 4.037, 7.387], [0.742, 3.095, 11.726], [4.326, 9.26, 6.141], [7.028, 4.199, 5.79], [9.632, 4.856, 8.957], [6.408, 6.608, 11.363], [3.38, 8.829, 8.506], [7.637, 2.713, 5.998], [5.637, 8.465, 9.685], [5.677, 0.247, 11.99], [1.472, 2.885, 6.058], [9.968, 7.891, 12.127], [7.464, 8.827, 11.804], [6.194, 9.363, 12.697], [0.607, 7.782, 6.192], [0.844, 7.904, 13.053], [0.201, 0.11, 6.313], [9.024, 9.051, 11.492], [5.006, 8.275, 12.761], [10.354, 2.118, 12.708], [7.552, 1.83, 12.637], [2.971, 7.694, 15.114], [1.792, 2.91, 7.65], [9.182, 0.542, 6.001], [5.14, 7.02, 10.344], [8.001, 2.135, 9.472], [9.522, 5.233, 7.411], [6.537, 2.045, 10.166], [1.001, 2.465, 10.241], [10.381, 8.952, 8.747], [7.81, 1.194, 6.498], [5.103, 0.162, 6.534], [3.623, 8.076, 7.08], [0.741, 4.751, 9.179], [9.014, 1.436, 10.505], [5.194, 0.178, 8.142], [0.514, 9.245, 5.477], [6.644, 5.122, 7.085], [0.252, 3.848, 5.585], [9.777, 5.136, 5.824], [3.629, 3.825, 11.627], [10.335, 4.428, 11.842], [8.309, 4.967, 5.102], [3.589, 9.862, 21.239], [5.371, 8.489, 23.087], [5.372, 5.77, 22.903], [1.874, 7.025, 24.485], [1.873, 5.771, 22.903], [1.706, 2.11, 19.35], [8.934, 6.067, 20.747], [5.369, 1.769, 24.476], [7.1, 10.014, 21.388], [3.619, 0.476, 24.841], [8.85, 7.25, 19.045], [7.12, 9.607, 23.373], [0.121, 4.362, 23.391], [1.868, 3.244, 23.094], [5.275, 0.422, 20.733], [7.117, 2.916, 24.91], [8.868, 1.769, 24.479], [8.87, 3.248, 23.098], [3.66, 6.952, 20.432], [2.013, 5.962, 20.81], [5.364, 4.211, 19.394], [7.12, 8.171, 24.907], [1.864, 0.521, 22.89], [8.875, 5.775, 22.909], [8.867, 0.522, 22.89], [1.873, 8.491, 23.087], [7.093, 7.174, 20.768], [0.118, 2.916, 24.912], [5.369, 0.518, 22.889], [3.627, 1.885, 21.098], [3.62, 4.359, 23.383], [7.279, 3.451, 19.533], [5.695, 1.342, 16.087], [5.356, 5.948, 20.629], [3.622, 8.173, 24.906], [0.002, 8.757, 19.252], [6.797, 10.205, 16.013], [4.067, 6.699, 13.657], [5.963, 9.482, 19.331], [3.62, 4.553, 21.243], [5.372, 7.023, 24.486], [8.539, 0.897, 16.505], [4.521, 1.378, 18.853], [3.065, 2.615, 16.739], [7.117, 0.475, 24.846], [3.624, 5.728, 24.858], [3.537, 5.36, 17.328], [0.144, 8.685, 17.168], [7.245, 4.674, 21.176], [3.622, 9.608, 23.369], [5.369, 6.622, 15.029], [0.14, 4.581, 21.253], [7.122, 5.728, 24.863], [10.491, 3.089, 17.7], [8.872, 8.494, 23.095], [9.015, 2.093, 19.319], [8.703, 0.598, 20.798], [5.371, 3.243, 23.091], [0.129, 5.728, 24.866], [1.867, 1.769, 24.478], [7.381, 8.545, 17.175], [3.538, 3.172, 19.642], [1.92, 0.532, 20.769], [2.557, 7.927, 17.513], [0.122, 9.609, 23.371], [0.116, 0.474, 24.846], [8.874, 7.026, 24.491], [4.08, 0.792, 17.001], [7.12, 4.362, 23.388], [0.083, 2.03, 21.125], [3.618, 2.917, 24.907], [0.126, 8.172, 24.905], [2.001, 8.658, 12.185], [1.677, 8.725, 16.154], [8.974, 2.626, 16.789], [6.846, 1.838, 20.554], [0.158, 3.229, 19.756], [8.513, 5.88, 13.274], [7.384, 4.118, 11.503], [2.781, 4.305, 16.122], [4.982, 9.489, 16.689], [1.747, 4.487, 19.395], [4.558, 7.327, 16.806], [0.017, 9.924, 21.191], [4.828, 2.739, 11.966], [7.151, 8.185, 18.929], [2.334, 10.387, 16.201], [0.362, 7.134, 20.522], [4.112, 5.269, 12.142], [10.347, 4.936, 13.894], [6.777, 9.69, 14.178], [7.978, 5.691, 11.577], [1.274, 6.394, 13.376], [1.096, 4.719, 15.734], [7.512, 3.422, 17.448], [5.879, 6.847, 18.627], [9.232, 3.374, 15.234], [8.687, 9.708, 19.319], [1.598, 9.903, 19.2], [0.661, 8.657, 14.504], [3.624, 4.642, 14.642]]}, "structure_after_r2SCAN": {"cell_angstrom": [10.5, 10.5, 30.0], "elements": "Si O O Si O O O O O O O O O O Si O O O O Si O Si O Si O O O Si O O Si O Si Si O O O O O Si O O Si Si Si Si Si O O O O O O Si Si O O O Si Si Si Si O O O O O O Si Si O O O O O Hf O O Hf Hf O O O Hf Hf O Hf O Hf O O Hf O O O O O O O O O O Hf Hf O Hf O Hf Hf Hf O O Hf O O O O O O O O Hf O O O O O O Hf O O Hf O Hf Hf O Hf O Hf Hf Hf O O O O W W O W O O W O O Lu O O W O O O Lu O W O O O O O O O O O", "tags": "01100000110010110111111101010010011001101110101111100110110000110000011012222112121222122211122222122121112111112111221112112121122211112221212211111111111111111111111111111", "positions_angstrom": [[5.218, 5.362, 7.853], [3.427, 7.291, 10.605], [8.741, 3.558, 9.128], [4.324, 3.213, 5.964], [1.137, 1.319, 5.78], [6.629, 0.207, 5.982], [0.399, 10.289, 7.934], [4.559, 6.758, 7.294], [3.137, 3.683, 10.004], [2.296, 3.003, 12.407], [2.836, 3.386, 5.322], [2.194, 7.564, 6.51], [1.16, 8.551, 9.692], [7.838, 1.337, 8.1], [1.718, 3.432, 9.218], [8.922, 5.965, 10.015], [4.456, 1.588, 6.093], [9.157, 9.094, 9.802], [8.937, 4.703, 19.062], [8.966, 1.287, 12.085], [5.254, 5.659, 9.41], [4.587, 9.65, 9.26], [3.538, 10.033, 10.45], [6.151, 1.731, 11.607], [0.028, 6.51, 5.361], [9.212, 10.229, 12.368], [10.154, 7.907, 7.515], [2.521, 8.711, 10.574], [5.563, 3.87, 5.088], [4.366, 4.037, 7.387], [0.779, 2.953, 11.812], [4.326, 9.26, 6.141], [7.028, 4.199, 5.79], [9.639, 4.881, 8.966], [6.142, 6.452, 11.438], [3.38, 8.829, 8.506], [7.637, 2.713, 5.998], [5.589, 8.407, 9.682], [5.888, 0.106, 11.559], [1.472, 2.885, 6.058], [10.069, 7.876, 12.007], [7.491, 8.475, 11.752], [6.177, 9.249, 12.454], [0.607, 7.782, 6.192], [0.902, 8.063, 12.953], [0.201, 0.11, 6.313], [9.006, 8.951, 11.431], [4.9, 8.289, 12.536], [10.32, 1.94, 12.662], [7.494, 1.794, 12.598], [2.94, 8.045, 14.887], [1.792, 2.91, 7.65], [9.182, 0.542, 6.001], [5.018, 6.993, 10.342], [8.016, 2.163, 9.442], [9.522, 5.233, 7.411], [6.544, 2.219, 10.104], [0.92, 2.448, 10.25], [10.381, 8.952, 8.747], [7.81, 1.194, 6.498], [5.103, 0.162, 6.534], [3.623, 8.076, 7.08], [0.74, 4.757, 9.21], [8.956, 1.375, 10.474], [5.194, 0.178, 8.142], [0.514, 9.245, 5.477], [6.644, 5.122, 7.085], [0.252, 3.848, 5.585], [9.777, 5.136, 5.824], [3.6, 3.641, 11.623], [10.554, 4.369, 12.024], [8.309, 4.967, 5.102], [3.429, 10.019, 20.883], [5.197, 8.672, 22.721], [5.198, 5.954, 22.536], [1.7, 7.208, 24.118], [1.699, 5.954, 22.536], [1.506, 2.283, 19.117], [8.774, 6.239, 20.381], [5.195, 1.952, 24.11], [6.941, 10.168, 21.018], [3.445, 0.66, 24.474], [8.691, 7.422, 18.691], [6.946, 9.79, 23.007], [-0.053, 4.545, 23.024], [1.694, 3.428, 22.728], [5.108, 0.587, 20.362], [6.944, 3.1, 24.544], [8.694, 1.953, 24.112], [8.697, 3.431, 22.731], [3.501, 7.132, 20.13], [1.866, 6.108, 20.427], [5.2, 4.37, 19.019], [6.946, 8.354, 24.54], [1.69, 0.704, 22.523], [8.701, 5.959, 22.543], [8.694, 0.706, 22.524], [1.699, 8.675, 22.72], [6.943, 7.36, 20.438], [-0.055, 3.099, 24.546], [5.195, 0.702, 22.522], [3.491, 2.026, 20.693], [3.447, 4.542, 23.017], [7.093, 3.616, 19.168], [5.57, 1.625, 15.642], [5.184, 6.11, 20.266], [3.448, 8.356, 24.539], [-0.165, 8.926, 18.932], [6.667, 10.463, 15.677], [3.817, 6.725, 13.431], [5.752, 9.63, 18.988], [3.443, 4.707, 20.858], [5.198, 7.206, 24.119], [8.405, 1.086, 16.17], [4.465, 1.532, 18.493], [2.978, 3.05, 16.953], [6.944, 0.658, 24.479], [3.45, 5.911, 24.491], [3.381, 5.862, 17.175], [0.097, 8.8, 16.911], [7.067, 4.848, 20.805], [3.448, 9.791, 23.003], [5.132, 6.608, 14.785], [0.002, 4.749, 20.877], [6.948, 5.911, 24.497], [10.402, 3.228, 17.37], [8.698, 8.677, 22.729], [8.842, 2.252, 18.884], [8.522, 0.777, 20.426], [5.197, 3.427, 22.725], [-0.045, 5.912, 24.5], [1.694, 1.952, 24.111], [7.104, 8.709, 16.845], [3.388, 3.312, 19.218], [1.772, 0.681, 20.43], [2.623, 8.361, 17.312], [-0.051, 9.793, 23.005], [-0.058, 0.658, 24.48], [8.7, 7.21, 24.125], [3.974, 1.124, 16.61], [6.947, 4.545, 23.022], [-0.229, 2.225, 20.795], [3.445, 3.1, 24.54], [-0.048, 8.356, 24.539], [2.005, 8.883, 12.109], [1.669, 9.014, 15.954], [8.855, 2.81, 16.482], [6.709, 2.003, 20.211], [-0.029, 3.39, 19.412], [8.49, 6.065, 13.195], [7.515, 4.15, 11.57], [2.475, 4.7, 16.23], [4.855, 9.84, 16.373], [1.574, 4.671, 18.959], [4.556, 7.646, 16.484], [-0.169, 10.091, 20.842], [4.831, 2.589, 11.953], [6.998, 8.374, 18.63], [2.202, 10.744, 15.891], [0.208, 7.289, 20.173], [3.962, 5.113, 12.142], [10.354, 5.245, 13.87], [6.662, 9.734, 13.922], [7.84, 5.797, 11.559], [1.481, 6.578, 13.25], [0.813, 5.262, 15.879], [7.388, 3.631, 17.084], [5.744, 6.999, 18.331], [9.209, 3.559, 14.939], [8.505, 9.882, 18.943], [1.416, 10.094, 18.872], [0.549, 8.788, 14.354], [3.168, 4.797, 14.652]]}, "run_times": ["melt and quench of 2 cells with the learned potential PET-MAD, 64 runs (173 atoms): 2,756 to 6,761 s each on 4 vCPUs (AMD EPYC, Intel Xeon).", "r²SCAN relaxation, 127 runs (173 atoms): 136 to 1,190 s each on 16 vCPUs (AMD EPYC, Intel Xeon).", "HSE06 single point, 4 runs (173 atoms): 491 to 932 s each on 16 vCPUs (AMD EPYC, Intel Xeon)."]}